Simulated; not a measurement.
{"formula": "TlFeBr3", "space_group": "Pnma", "property": "band gap and magnetic moments under pressure", "method": {"name": "r²SCAN+U+rVV10 (U = 2.5 eV on Fe), from cells of slightly less and more volume with the shape and atoms relaxed, at 0 K", "program": "dft", "known_error": "In our tests of r²SCAN on nine mostly stiff crystals without moments, the gap's dE/d ln V was on average 1.0 eV from the measured one and its dE/dP 7 meV per GPa, though a soft crystal's error per GPa can be many times that, and those tests say nothing of a magnet's slopes."}, "notes": ["The slopes leave out spin–orbit coupling, which can change them.", "The remaining notes are on the crystal's structure and ground state.", "In our tests on five chlorides and bromides, the gap in r²SCAN with a U was up to 1.5 eV too narrow.", "With spin–orbit coupling a gap in r²SCAN+U+rVV10 is usually too narrow, so it needn't be nearer the real one than the gap without.", "r²SCAN+U+rVV10 can choose the wrong magnetic order, or give one to a crystal that really has none."], "structure": {"cell": {"a": 9.253, "b": 3.98, "c": 14.958}, "sites": [["Tl", "4c", 0.0574, 0.25, 0.1717], ["Fe", "4c", 0.3398, 0.25, 0.9464], ["Br", "4c", 0.2252, 0.25, 0.7929], ["Br", "4c", 0.3256, 0.25, 0.5041], ["Br", "4c", 0.4743, 0.25, 0.1015]], "relaxed_in": "r²SCAN+U+rVV10 (U = 2.5 eV on Fe)", "starting_structure": "a calculated one from the Materials Project"}, "values": {"gap_slope_with_pressure_meV_per_GPa": -98.3, "gap_slope_with_log_volume_eV": 2.76, "least_direct_gap_slope_with_log_volume_eV": 3.04, "log_moment_slope_with_log_volume": 0.02, "hydrostatic_bulk_modulus_GPa": 28.1}, "ground_state": {"method": "r²SCAN+U+rVV10", "program": "dft", "energy_above_hull_meV_per_atom": 0, "band_gap_eV": 2.83, "band_gap_with_spin_orbit_eV": 2.57, "magnetic_order": "antiferromagnetic"}, "notes_on_the_results": {"notes": ["With 2% less and more volume (steps of 0.02 in ln V), and the shape and atoms relaxed, in the same magnetic order, the pressure changes by +0.60 and −0.53 GPa, which is a bulk modulus of 28.1 GPa. Each 1% of volume changes a by 0.45%, b by 0.26% and c by 0.29%.", "The r²SCAN+U+rVV10 gap changes by −59 meV when squeezed and by +52 meV when stretched, so dE/d ln V is 2.76 eV and dE/dP is −98.3 meV per GPa.", "The least direct gap changes by −64 meV when squeezed and by +58 meV when stretched, so its dE/d ln V is 3.04 eV and its dE/dP is −108.3 meV per GPa.", "The integral of the spin density's size, which is 0.80 μB per atom, changes by −0.03% when squeezed and by +0.03% when stretched, so d ln m/d ln V is 0.02."]}, "run_times": {"this_property": ["r²SCAN+U+rVV10 relaxation in a fixed cell, 6 runs (20 atoms, 72 k-points, spin-polarised): from 23 s (1 step) to 2.4 min (5 steps) on 16 vCPUs (AMD EPYC), summing to 8.6 min.", "r²SCAN+U+rVV10 single point with band energies, 3 runs (20 atoms, 72 k-points, spin-polarised): from 35 s (bands at 45 k-points) to 50 s (bands at 51 k-points) on 16 vCPUs (AMD EPYC), summing to 2.2 min.", "Together these used 2.9 vCPU-hours."]}}